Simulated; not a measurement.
{"material": "amorphous In₀.₇Sc₀.₃O₁.₂₉N₀.₁₄ on Si", "family": "amorphous insulators on silicon, germanium and other cubic channels", "design": {"channel": "Si", "host": "In", "guest": "Sc", "share": 0.3, "nitrogen": 0.1}, "what": "one periodic stack of amorphous In₀.₇Sc₀.₃O₁.₂₉N₀.₁₄ and Si(001), with two interfaces", "formula": "In37Sc16N9O82Si88", "method": "A stack is periodic, with two abrupt interfaces on Si(001), and has no native oxide, interlayer, hydrogen or fixed charge. The insulator has just enough extra anions to take the electrons of the faces' cut bonds. The insulator was melted and quenched between the faces by the learned potential PET-MAD, with every mass set to 25 u, under restraints that keep the channel whole, its back bonds free of anions, the anions apart and the film unpolarised. Then r²SCAN relaxed it for up to about eight steps at one k-point, with the channel's inner planes held, and lined up the two sides by the potentials at their atoms. The insulator's edges are medians over 6 cells of the glass alone, which PET-MAD quenched and r²SCAN relaxed. They are from PBE0 with 1/ε∞ of exact exchange, in one snapshot of PET-MAD's zero-point and 300 K vibrations. The channel's edges are HSE06's at r²SCAN's lattice, with the valence edge raised as spin–orbit coupling raises r²SCAN's. The code is our DFT code, but for the channel's lattice and spin–orbit shift and the glass's ε∞, which are VASP's.", "check_against_measurements": {"summary": "This method failed its check, against internal photoemission from one group on 12 channels and photoemission from seven groups on silicon. Between channels, a change in the insulator's conduction edge over the channel's valence edge was 0.68 eV off (root mean square), where 0.5 was allowed and predicting no change gives 0.70. A change of insulator was 0.69 eV off for electrons, against 0.64, and 0.87 for holes, against 0.92. Without silica, both were about twice as far off as predicting no change. Against internal photoemission, the conduction edges of insulators other than silica lay 0.5 eV too low on silicon, on average, and 0.5 eV too high on germanium. Barriers for holes were 0.7 eV too high on average, and Al₂O₃'s and HfO₂'s on silicon 0.9 to 2.3 eV too high. Nine of the alloy channels weren't compared, SiGe among them. The channel's gap, which the barrier for electrons subtracts, is unchecked, as are the density, the permittivity and the bonds.", "properties": {}}, "caveats": ["The potential feels no long-range field, and it sets where the ions near the interface end up, and so the interface's dipole. Melting eight pairs again in r²SCAN moved their mean barriers by up to 0.7 eV, and the standard errors leave that out.", "A stack has a gap if r²SCAN gives it over 0.3 eV at its one k-point. The others are averaged in, and the mean is unsound if they are the majority.", "By our own rule, a cell is partly crystallised if its cations' strongest Bragg peak is over half a perfect crystal's. Glassy ones have 0.15 to 0.4 of it, and some lie between.", "The hybrid's gaps of these glasses can miss those of real films by about 2 eV either way. Silica's is 9.9 eV against a measured 8.9 (Afanas'ev and Stesmans, 2000)."], "this_stack": {"electron_barrier_ev": -0.699, "hole_barrier_ev": 2.429, "r2scan_gap_at_one_k_point_ev": 0.493}, "mean_of_all_stacks": {"electron_barrier_ev": null, "hole_barrier_ev": null, "percent_with_a_gap": 20.0}, "partly_crystallised": false, "strongest_bragg_peak_of_the_cations": 0.276, "mean_atom_of_the_channel_faces": {"bonds_to_insulator_anions": 2.062, "bonds_to_insulator_cations": 0.0, "bonds_along_the_face": 0.0, "share_with_under_four_bonds": 0.0}, "largest_force_left_ev_angstrom": 0.831, "quench_ps": 14.1, "structure_from_learned_potential": {"lattice_angstrom": [[10.88, 0.0, 0.0], [0.0, 10.88, 0.0], [0.0, 0.0, 32.821]], "sites_fractional": [["Si", 0.0199, 0.0149, 0.4128], ["Si", 0.2164, 0.2383, 0.4167], ["Si", 0.9795, 0.4959, 0.4102], ["Si", 0.2725, 0.7778, 0.4352], ["Si", 0.4763, 0.9867, 0.4163], ["Si", 0.7868, 0.2765, 0.421], ["Si", 0.5259, 0.5165, 0.4223], ["Si", 0.7328, 0.727, 0.4143], ["Si", 0.1192, 0.3764, 0.3716], ["Si", 0.3671, 0.1289, 0.3754], ["Si", 0.1353, 0.8667, 0.3748], ["Si", 0.3723, 0.6246, 0.3782], ["Si", 0.6285, 0.3722, 0.3779], ["Si", 0.8768, 0.1296, 0.3744], ["Si", 0.6215, 0.8758, 0.3755], ["Si", 0.8677, 0.6277, 0.3688], ["Si", 0.9982, 0.2491, 0.3306], ["Si", 0.2497, 0.9993, 0.3323], ["Si", 0.0029, 0.7526, 0.3318], ["Si", 0.2529, 0.5021, 0.3331], ["Si", 0.5, 0.2507, 0.3345], ["Si", 0.7489, 0.0007, 0.3337], ["Si", 0.4969, 0.7476, 0.3336], ["Si", 0.7445, 0.4945, 0.3313], ["Si", 0.125, 0.125, 0.29], ["Si", 0.375, 0.375, 0.29], ["Si", 0.125, 0.625, 0.29], ["Si", 0.375, 0.875, 0.29], ["Si", 0.625, 0.125, 0.29], ["Si", 0.875, 0.375, 0.29], ["Si", 0.625, 0.625, 0.29], ["Si", 0.875, 0.875, 0.29], ["Si", 0.0, 0.0, 0.2486], ["Si", 0.25, 0.25, 0.2486], ["Si", 0.0, 0.5, 0.2486], ["Si", 0.25, 0.75, 0.2486], ["Si", 0.5, 0.0, 0.2486], ["Si", 0.75, 0.25, 0.2486], ["Si", 0.5, 0.5, 0.2486], ["Si", 0.75, 0.75, 0.2486], ["Si", 0.125, 0.375, 0.2072], ["Si", 0.375, 0.125, 0.2072], ["Si", 0.125, 0.875, 0.2072], ["Si", 0.375, 0.625, 0.2072], ["Si", 0.625, 0.375, 0.2072], ["Si", 0.875, 0.125, 0.2072], ["Si", 0.625, 0.875, 0.2072], ["Si", 0.875, 0.625, 0.2072], ["Si", 0.0, 0.25, 0.1657], ["Si", 0.25, 0.0, 0.1657], ["Si", 0.0, 0.75, 0.1657], ["Si", 0.25, 0.5, 0.1657], ["Si", 0.5, 0.25, 0.1657], ["Si", 0.75, 0.0, 0.1657], ["Si", 0.5, 0.75, 0.1657], ["Si", 0.75, 0.5, 0.1657], ["Si", 0.125, 0.125, 0.1243], ["Si", 0.375, 0.375, 0.1243], ["Si", 0.125, 0.625, 0.1243], ["Si", 0.375, 0.875, 0.1243], ["Si", 0.625, 0.125, 0.1243], ["Si", 0.875, 0.375, 0.1243], ["Si", 0.625, 0.625, 0.1243], ["Si", 0.875, 0.875, 0.1243], ["Si", 0.0018, 0.9943, 0.0819], ["Si", 0.2476, 0.2573, 0.0825], ["Si", 0.0028, 0.4971, 0.081], ["Si", 0.2512, 0.7521, 0.0814], ["Si", 0.5031, 0.9967, 0.0808], ["Si", 0.7544, 0.2491, 0.0822], ["Si", 0.5, 0.497, 0.0828], ["Si", 0.7516, 0.7539, 0.0811], ["Si", 0.1322, 0.3801, 0.0361], ["Si", 0.3792, 0.1362, 0.0439], ["Si", 0.1272, 0.8748, 0.0375], ["Si", 0.38, 0.6252, 0.0413], ["Si", 0.6298, 0.3767, 0.0412], ["Si", 0.8789, 0.1201, 0.0406], ["Si", 0.6323, 0.8764, 0.0353], ["Si", 0.8846, 0.6322, 0.041], ["Si", 0.0263, 0.22, 0.9998], ["Si", 0.2444, 0.027, 0.002], ["Si", 0.0233, 0.7297, 0.993], ["Si", 0.2411, 0.5354, 0.9941], ["Si", 0.5216, 0.2379, 0.999], ["Si", 0.7371, 0.0311, 0.9926], ["Si", 0.5203, 0.7248, 0.9972], ["Si", 0.738, 0.5243, 0.003], ["O", 0.9272, 0.7127, 0.5341], ["In", 0.6576, 0.1974, 0.6782], ["In", 0.4995, 0.0315, 0.7569], ["In", 0.5047, 0.4501, 0.6474], ["N", 0.9996, 0.84, 0.8345], ["O", 0.9415, 0.5602, 0.9016], ["O", 0.61, 0.1148, 0.9906], ["O", 0.7243, 0.3204, 0.5521], ["In", 0.7461, 0.2029, 0.7859], ["In", 0.8218, 0.9847, 0.6199], ["O", 0.8849, 0.3914, 0.4282], ["O", 0.1182, 0.8702, 0.7061], ["N", 0.3051, 0.3588, 0.7636], ["O", 0.6426, 0.0535, 0.6306], ["O", 0.9445, 0.7883, 0.9556], ["In", 0.0439, 0.7672, 0.5822], ["O", 0.4396, 0.0442, 0.5834], ["O", 0.4305, 0.5319, 0.5612], ["N", 0.1344, 0.6345, 0.9738], ["O", 0.1025, 0.9168, 0.5437], ["O", 0.4572, 0.8395, 0.5445], ["O", 0.3299, 0.9792, 0.9646], ["O", 0.6893, 0.8357, 0.6822], ["O", 0.919, 0.1379, 0.7649], ["Sc", 0.578, 0.1743, 0.5793], ["O", 0.1974, 0.5729, 0.528], ["In", 0.2798, 0.8575, 0.7385], ["N", 0.6036, 0.3199, 0.8097], ["O", 0.4483, 0.751, 0.9558], ["In", 0.2699, 0.4312, 0.8237], ["O", 0.1598, 0.0997, 0.8081], ["O", 0.8189, 0.5705, 0.8166], ["In", 0.6081, 0.9035, 0.8696], ["O", 0.566, 0.3619, 0.7043], ["Sc", 0.4783, 0.7064, 0.7883], ["O", 0.246, 0.7861, 0.5917], ["In", 0.2205, 0.1864, 0.7532], ["N", 0.4706, 0.2715, 0.9521], ["O", 0.216, 0.295, 0.5644], ["O", 0.635, 0.6268, 0.985], ["O", 0.4424, 0.0674, 0.815], ["Sc", 0.0666, 0.0113, 0.6703], ["O", 0.8852, 0.0653, 0.6795], ["O", 0.7563, 0.2186, 0.464], ["O", 0.6283, 0.5833, 0.6659], ["O", 0.6141, 0.7883, 0.8182], ["In", 0.4724, 0.442, 0.9231], ["In", 0.3167, 0.2484, 0.5127], ["O", 0.8205, 0.3767, 0.7572], ["O", 0.1259, 0.1177, 0.4309], ["O", 0.7993, 0.4799, 0.9607], ["In", 0.974, 0.8839, 0.899], ["O", 0.168, 0.9401, 0.9008], ["O", 0.1401, 0.1256, 0.9803], ["O", 0.5916, 0.0998, 0.8896], ["O", 0.2911, 0.8367, 0.8027], ["In", 0.2184, 0.5056, 0.4701], ["Sc", 0.7885, 0.1255, 0.8916], ["In", 0.5795, 0.4465, 0.5265], ["O", 0.8661, 0.1522, 0.5908], ["O", 0.33, 0.0432, 0.7299], ["O", 0.3112, 0.1483, 0.8884], ["O", 0.1019, 0.3493, 0.904], ["In", 0.4829, 0.2203, 0.8495], ["Sc", 0.9979, 0.5158, 0.6467], ["O", 0.6641, 0.0566, 0.5403], ["Sc", 0.9505, 0.2564, 0.7172], ["In", 0.9657, 0.4857, 0.7863], ["In", 0.4938, 0.4051, 0.7623], ["In", 0.8103, 0.3478, 0.6091], ["In", 0.2816, 0.991, 0.8446], ["O", 0.8055, 0.7598, 0.455], ["O", 0.3339, 0.6789, 0.7114], ["O", 0.064, 0.3978, 0.7387], ["In", 0.7846, 0.9545, 0.722], ["O", 0.8683, 0.8195, 0.7551], ["O", 0.6265, 0.6273, 0.4264], ["O", 0.7975, 0.3092, 0.8808], ["O", 0.4227, 0.9124, 0.8877], ["O", 0.3053, 0.493, 0.9508], ["O", 0.781, 0.0641, 0.8324], ["In", 0.3498, 0.6906, 0.534], ["O", 0.2344, 0.6856, 0.8837], ["O", 0.3283, 0.5923, 0.7926], ["O", 0.162, 0.8274, 0.4656], ["N", 0.7771, 0.8168, 0.8857], ["O", 0.1476, 0.0543, 0.6158], ["O", 0.0471, 0.5769, 0.4467], ["In", 0.8139, 0.1695, 0.5218], ["In", 0.1515, 0.7124, 0.8243], ["In", 0.8178, 0.766, 0.8193], ["O", 0.9575, 0.2473, 0.9574], ["O", 0.6954, 0.7897, 0.5918], ["O", 0.5783, 0.5829, 0.752], ["In", 0.7518, 0.6404, 0.5492], ["O", 0.4883, 0.2723, 0.5353], ["O", 0.1041, 0.1622, 0.7035], ["Sc", 0.9954, 0.7286, 0.7173], ["O", 0.808, 0.3321, 0.6768], ["Sc", 0.7316, 0.4818, 0.7134], ["O", 0.0794, 0.646, 0.7647], ["O", 0.4403, 0.7931, 0.6436], ["In", 0.9791, 0.0297, 0.8151], ["O", 0.112, 0.5938, 0.6073], ["O", 0.8394, 0.548, 0.6085], ["O", 0.0074, 0.3483, 0.6219], ["O", 0.5329, 0.0518, 0.4559], ["O", 0.8714, 0.5965, 0.6944], ["O", 0.3268, 0.4955, 0.6414], ["O", 0.2917, 0.0563, 0.515], ["O", 0.4981, 0.4625, 0.4669], ["N", 0.6621, 0.1017, 0.735], ["Sc", 0.1267, 0.1676, 0.9111], ["Sc", 0.4403, 0.0917, 0.9282], ["In", 0.7834, 0.7078, 0.6442], ["O", 0.3304, 0.6678, 0.4652], ["In", 0.9821, 0.7586, 0.4761], ["O", 0.9681, 0.9622, 0.4562], ["In", 0.7782, 0.6524, 0.9199], ["O", 0.0076, 0.1575, 0.5212], ["O", 0.9767, 0.0898, 0.8843], ["O", 0.7886, 0.0278, 0.9469], ["In", 0.5316, 0.7278, 0.6961], ["Sc", 0.3041, 0.8187, 0.9224], ["O", 0.1014, 0.5121, 0.834], ["N", 0.9444, 0.8374, 0.6349], ["Sc", 0.1089, 0.0198, 0.4963], ["O", 0.3773, 0.8846, 0.434], ["In", 0.7001, 0.4488, 0.8462], ["In", 0.2669, 0.685, 0.648], ["Sc", 0.9149, 0.3863, 0.9194], ["In", 0.0586, 0.1989, 0.5839], ["Sc", 0.2622, 0.9682, 0.5758], ["In", 0.2453, 0.4722, 0.5818], ["O", 0.1175, 0.6075, 0.686], ["O", 0.4834, 0.8422, 0.7458], ["O", 0.6049, 0.3054, 0.6246], ["O", 0.6231, 0.5383, 0.8963], ["In", 0.1354, 0.544, 0.9096], ["N", 0.2498, 0.3216, 0.4588], ["Sc", 0.2109, 0.5342, 0.7361], ["In", 0.4943, 0.0015, 0.5138], ["Sc", 0.542, 0.8893, 0.605], ["O", 0.4036, 0.3913, 0.8655]]}, "structure_after_r2scan": {"lattice_angstrom": [[10.88, 0.0, 0.0], [0.0, 10.88, 0.0], [0.0, 0.0, 32.821]], "sites_fractional": [["Si", 0.0178, 0.0176, 0.4128], ["Si", 0.215, 0.2379, 0.4169], ["Si", 0.9768, 0.495, 0.4124], ["Si", 0.246, 0.7991, 0.4335], ["Si", 0.4703, 0.9883, 0.4171], ["Si", 0.7845, 0.2763, 0.4197], ["Si", 0.5298, 0.514, 0.4222], ["Si", 0.7306, 0.7279, 0.4147], ["Si", 0.1163, 0.3762, 0.3731], ["Si", 0.3669, 0.1322, 0.3763], ["Si", 0.1307, 0.8694, 0.3745], ["Si", 0.3925, 0.6026, 0.3738], ["Si", 0.6289, 0.3719, 0.377], ["Si", 0.8748, 0.1299, 0.3742], ["Si", 0.6193, 0.8781, 0.3775], ["Si", 0.8674, 0.6277, 0.3706], ["Si", 0.9977, 0.2494, 0.3307], ["Si", 0.2514, 0.001, 0.3326], ["Si", 0.001, 0.75, 0.3321], ["Si", 0.2488, 0.4984, 0.3331], ["Si", 0.4994, 0.2503, 0.334], ["Si", 0.7472, 0.9994, 0.3337], ["Si", 0.4993, 0.7505, 0.3338], ["Si", 0.746, 0.4961, 0.3314], ["Si", 0.125, 0.125, 0.29], ["Si", 0.375, 0.375, 0.29], ["Si", 0.125, 0.625, 0.29], ["Si", 0.375, 0.875, 0.29], ["Si", 0.625, 0.125, 0.29], ["Si", 0.875, 0.375, 0.29], ["Si", 0.625, 0.625, 0.29], ["Si", 0.875, 0.875, 0.29], ["Si", 0.0, 0.0, 0.2486], ["Si", 0.25, 0.25, 0.2486], ["Si", 0.0, 0.5, 0.2486], ["Si", 0.25, 0.75, 0.2486], ["Si", 0.5, 0.0, 0.2486], ["Si", 0.75, 0.25, 0.2486], ["Si", 0.5, 0.5, 0.2486], ["Si", 0.75, 0.75, 0.2486], ["Si", 0.125, 0.375, 0.2072], ["Si", 0.375, 0.125, 0.2072], ["Si", 0.125, 0.875, 0.2072], ["Si", 0.375, 0.625, 0.2072], ["Si", 0.625, 0.375, 0.2072], ["Si", 0.875, 0.125, 0.2072], ["Si", 0.625, 0.875, 0.2072], ["Si", 0.875, 0.625, 0.2072], ["Si", 0.0, 0.25, 0.1657], ["Si", 0.25, 0.0, 0.1657], ["Si", 0.0, 0.75, 0.1657], ["Si", 0.25, 0.5, 0.1657], ["Si", 0.5, 0.25, 0.1657], ["Si", 0.75, 0.0, 0.1657], ["Si", 0.5, 0.75, 0.1657], ["Si", 0.75, 0.5, 0.1657], ["Si", 0.125, 0.125, 0.1243], ["Si", 0.375, 0.375, 0.1243], ["Si", 0.125, 0.625, 0.1243], ["Si", 0.375, 0.875, 0.1243], ["Si", 0.625, 0.125, 0.1243], ["Si", 0.875, 0.375, 0.1243], ["Si", 0.625, 0.625, 0.1243], ["Si", 0.875, 0.875, 0.1243], ["Si", 0.0002, 0.9954, 0.0822], ["Si", 0.2468, 0.2574, 0.0826], ["Si", 0.0018, 0.4975, 0.0815], ["Si", 0.2502, 0.7523, 0.0815], ["Si", 0.5024, 0.9973, 0.0813], ["Si", 0.7529, 0.25, 0.0825], ["Si", 0.498, 0.4986, 0.0832], ["Si", 0.7496, 0.7548, 0.0814], ["Si", 0.1296, 0.3807, 0.0361], ["Si", 0.3775, 0.1348, 0.0442], ["Si", 0.123, 0.8737, 0.0378], ["Si", 0.3775, 0.625, 0.041], ["Si", 0.6252, 0.3763, 0.0418], ["Si", 0.8756, 0.1201, 0.0409], ["Si", 0.6292, 0.8769, 0.0353], ["Si", 0.8811, 0.6313, 0.042], ["Si", 0.0228, 0.2203, 0.0009], ["Si", 0.2404, 0.0259, 0.0034], ["Si", 0.0165, 0.729, 0.9942], ["Si", 0.2361, 0.5355, 0.995], ["Si", 0.5185, 0.237, 0.9999], ["Si", 0.7342, 0.0303, 0.9936], ["Si", 0.5177, 0.7257, 0.9976], ["Si", 0.7346, 0.5236, 0.0045], ["O", 0.9292, 0.7167, 0.5347], ["In", 0.6539, 0.2021, 0.6782], ["In", 0.4869, 0.0351, 0.7568], ["In", 0.5033, 0.4698, 0.6316], ["N", 0.9877, 0.8398, 0.8354], ["O", 0.9331, 0.5594, 0.9022], ["O", 0.6098, 0.1175, 0.9905], ["O", 0.728, 0.3245, 0.5491], ["In", 0.7341, 0.2016, 0.7875], ["In", 0.8136, 0.9862, 0.6205], ["O", 0.8816, 0.3896, 0.4296], ["O", 0.105, 0.8701, 0.7079], ["N", 0.2995, 0.3609, 0.7655], ["O", 0.6345, 0.0554, 0.6314], ["O", 0.934, 0.7819, 0.9562], ["In", 0.0342, 0.7798, 0.5839], ["O", 0.4355, 0.0358, 0.5837], ["O", 0.4763, 0.5332, 0.5711], ["N", 0.129, 0.6351, 0.9751], ["O", 0.0892, 0.9358, 0.549], ["O", 0.4778, 0.8242, 0.5462], ["O", 0.3216, 0.9775, 0.9648], ["O", 0.6698, 0.8347, 0.6816], ["O", 0.9096, 0.1441, 0.7684], ["Sc", 0.5707, 0.1722, 0.5796], ["O", 0.2402, 0.5538, 0.5298], ["In", 0.2675, 0.8616, 0.7398], ["N", 0.595, 0.3208, 0.8106], ["O", 0.4463, 0.752, 0.9556], ["In", 0.2626, 0.4334, 0.8257], ["O", 0.1486, 0.1005, 0.8091], ["O", 0.8063, 0.57, 0.8178], ["In", 0.5974, 0.8982, 0.8728], ["O", 0.569, 0.3612, 0.7049], ["Sc", 0.4611, 0.7123, 0.7902], ["O", 0.2436, 0.7921, 0.5923], ["In", 0.2102, 0.1903, 0.755], ["N", 0.4648, 0.2704, 0.9529], ["O", 0.2127, 0.2795, 0.5643], ["O", 0.6346, 0.6286, 0.9851], ["O", 0.4251, 0.0754, 0.814], ["Sc", 0.053, 0.0133, 0.6729], ["O", 0.8707, 0.0651, 0.6814], ["O", 0.7427, 0.2192, 0.462], ["O", 0.6202, 0.5812, 0.6653], ["O", 0.6004, 0.7888, 0.8197], ["In", 0.4652, 0.4423, 0.9252], ["In", 0.3179, 0.246, 0.5121], ["O", 0.8104, 0.3792, 0.7566], ["O", 0.1261, 0.116, 0.4313], ["O", 0.796, 0.4769, 0.9622], ["In", 0.9627, 0.8836, 0.9006], ["O", 0.1579, 0.9381, 0.9017], ["O", 0.1373, 0.1261, 0.9822], ["O", 0.5811, 0.0985, 0.8902], ["O", 0.2798, 0.8394, 0.8036], ["In", 0.2261, 0.5083, 0.4678], ["Sc", 0.7769, 0.125, 0.8928], ["In", 0.5864, 0.445, 0.5241], ["O", 0.8584, 0.155, 0.5925], ["O", 0.3168, 0.0467, 0.7296], ["O", 0.3009, 0.1501, 0.8896], ["O", 0.0944, 0.3501, 0.9036], ["In", 0.474, 0.2206, 0.8507], ["Sc", 0.9845, 0.519, 0.6471], ["O", 0.6574, 0.0583, 0.5405], ["Sc", 0.9406, 0.2582, 0.7206], ["In", 0.9541, 0.4853, 0.789], ["In", 0.4888, 0.4024, 0.7612], ["In", 0.8069, 0.3503, 0.6068], ["In", 0.2708, 0.9935, 0.8462], ["O", 0.7996, 0.7624, 0.4564], ["O", 0.3176, 0.6814, 0.7124], ["O", 0.0573, 0.3952, 0.7429], ["In", 0.7663, 0.9508, 0.7221], ["O", 0.8521, 0.8164, 0.755], ["O", 0.6264, 0.6265, 0.4278], ["O", 0.7884, 0.3086, 0.8816], ["O", 0.4118, 0.9124, 0.888], ["O", 0.2976, 0.4932, 0.9511], ["O", 0.7695, 0.0622, 0.8335], ["In", 0.364, 0.6807, 0.5526], ["O", 0.2256, 0.6861, 0.8845], ["O", 0.3089, 0.598, 0.7943], ["O", 0.1594, 0.8284, 0.4733], ["N", 0.7671, 0.8133, 0.8871], ["O", 0.1397, 0.0595, 0.6198], ["O", 0.0417, 0.5727, 0.4506], ["In", 0.8039, 0.1689, 0.5189], ["In", 0.1405, 0.7131, 0.8257], ["In", 0.8054, 0.7655, 0.8212], ["O", 0.9577, 0.2443, 0.9572], ["O", 0.6974, 0.7986, 0.5924], ["O", 0.5563, 0.5878, 0.7523], ["In", 0.7506, 0.6485, 0.5486], ["O", 0.4845, 0.2782, 0.5374], ["O", 0.0914, 0.1639, 0.7058], ["Sc", 0.9828, 0.7284, 0.7187], ["O", 0.8139, 0.3366, 0.6748], ["Sc", 0.7231, 0.4752, 0.711], ["O", 0.0633, 0.6457, 0.766], ["O", 0.4348, 0.7763, 0.6428], ["In", 0.9684, 0.0312, 0.8176], ["O", 0.0994, 0.6049, 0.6076], ["O", 0.8298, 0.5514, 0.6079], ["O", 0.0136, 0.3624, 0.6138], ["O", 0.5238, 0.0473, 0.4585], ["O", 0.862, 0.5987, 0.6931], ["O", 0.3154, 0.4949, 0.6373], ["O", 0.2869, 0.0531, 0.5169], ["O", 0.4871, 0.4693, 0.4671], ["N", 0.6518, 0.1033, 0.7354], ["Sc", 0.1146, 0.1697, 0.913], ["Sc", 0.4298, 0.0935, 0.9296], ["In", 0.7725, 0.7094, 0.6451], ["O", 0.3005, 0.6612, 0.4398], ["In", 0.9764, 0.7566, 0.4753], ["O", 0.967, 0.9613, 0.4559], ["In", 0.7724, 0.6518, 0.9231], ["O", 0.9961, 0.1588, 0.5199], ["O", 0.9664, 0.0893, 0.8849], ["O", 0.7842, 0.0242, 0.9473], ["In", 0.5183, 0.7181, 0.6986], ["Sc", 0.296, 0.8178, 0.9239], ["O", 0.0924, 0.5114, 0.8351], ["N", 0.9359, 0.8407, 0.6374], ["Sc", 0.1036, 0.0205, 0.4971], ["O", 0.3643, 0.89, 0.433], ["In", 0.6885, 0.4488, 0.8483], ["In", 0.2542, 0.6804, 0.6497], ["Sc", 0.9079, 0.3856, 0.9202], ["In", 0.0482, 0.1909, 0.5823], ["Sc", 0.2518, 0.9787, 0.5786], ["In", 0.202, 0.4541, 0.5855], ["O", 0.1059, 0.6013, 0.6871], ["O", 0.4707, 0.8449, 0.7462], ["O", 0.6058, 0.308, 0.6234], ["O", 0.6156, 0.5383, 0.8984], ["In", 0.1264, 0.5459, 0.9118], ["N", 0.2451, 0.3205, 0.4597], ["Sc", 0.1997, 0.5349, 0.7394], ["In", 0.4886, 0.9884, 0.5154], ["Sc", 0.5396, 0.8873, 0.6085], ["O", 0.3988, 0.394, 0.8665]]}, "definitions": "The barrier for holes is the channel's valence edge less the insulator's, and that for electrons is the insulator's conduction edge less the channel's. By our own rule, the glass's valence edge passes over one filled level for every 20 anions, which in oxides usually puts it 0.2 to 0.7 eV under the highest, and with nitrogen can put it further. Its conduction edge passes over up to as many empty levels that are spread over fewer than ten atoms.", "notes_on_the_results": {"why_null": "Most of this design's stacks have no gap, so charge can cross their interfaces and pin the line-up. The mean barriers are left null, as are those of each stack with no gap."}, "run_times": ["r²SCAN and HSE06 on the channel's crystal in our DFT code (8 atoms): 26 s on 16 vCPUs (Intel Xeon).", "melt, quench and vibrations of the glass with PET-MAD, 6 runs (114 atoms): 2,376 to 3,893 s each on 4 vCPUs (AMD EPYC).", "r²SCAN relaxation of the glass in our DFT code, 6 runs (114 atoms): 214 to 729 s each on 16 vCPUs (AMD EPYC, Intel Xeon).", "levels of the glass in our DFT code, once with HSE06 and twice with dielectric-dependent PBE0, 6 runs (114 atoms): 359 to 646 s each on 16 vCPUs (AMD EPYC).", "melt and quench of the insulator on the channel with PET-MAD, 10 runs (232 atoms): 570 to 1,318 s each on 16 vCPUs (AMD EPYC, Intel Xeon).", "r²SCAN relaxation of the stack in our DFT code, 10 runs (232 atoms): 145 to 749 s each on 16 vCPUs (AMD EPYC, Intel Xeon)."]}